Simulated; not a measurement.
{"material": "amorphous Hf₈₄Nb₁₆ oxide", "family": "optical oxide films and glasses", "design": {"base": "Hf", "second": "Nb", "second_percent": 16, "third": null, "third_percent": 0, "fourth": null, "fourth_percent": 0}, "nominal_atomic_percent": {"Hf": 27.27, "Nb": 5.19, "O": 67.53}, "method": "One cell of this glass, which learned potentials quenched from the melt and DFT then relaxed. One cell's values scatter about the glass's. Springs kept the hot anions from pairing. So fast a quench leaves more disorder than a real glass has, and the composition may really crystallise or unmix. VASP then calculated the cells in r²SCAN+rVV10 at one k-point, without spin. A cell counts as relaxed if no force is over 0.15 eV/Å. A learned potential proposes how the ions follow a strain or a field, and directions in which it slides are pinned. That can leave one cell's modulus a fifth too high. The moduli are Voigt's averages, an upper bound. Neighbours are counted within 1.32 times the cation's usual distance to its three nearest anions, and their means are over the cations. The mean bond length averages each kind of bond's median. The formation energy is from the elements' crystals and molecules, whose runs had their own cutoff and k-meshes, with no correction. The electrons' responses are plain r²SCAN's. The spectrum is of independent electrons on a finer mesh, with the empty bands raised by HSE06's shift. Tauc's line is fitted where α is 30,000 to 200,000 per cm, and no gap is given where it ends well below the cells' lowest transitions. The index is at 633 nm, from ε∞ in a finite field, with that spectrum's dispersion.", "check_against_measurements": {"summary": "Against measurements on dense films and bulk glasses of oxides and oxynitrides, this method's mean error, and its root-mean-square error in a change, were: density 1% low and 5% (45 cases); Young's modulus 18% low and 21% (29 cases); index 1% high and 3% (34 cases); dielectric constant κ 3% low and 37% (76 cases); Tauc gap 13% low and 23% (31 cases, and 1 with no value). Over amorphous materials of all sorts, they were 1% high and 2% for 50 bond lengths, and 1% high and 13% for 53 coordination numbers. No formation energy or thermal conductivity was compared.", "properties": {"density": {"bar": "met", "least_change_taken_as_resolved": "12%"}, "Young's modulus": {"bar": "missed, with an error in a change of 21% (23% among films), against a bar of 11% and 64% for predicting no change", "least_change_taken_as_resolved": "26%"}, "refractive index": {"bar": "missed, with an error in a change of 4.1% among films, against a bar of 3.5% and 19% for predicting no change", "least_change_taken_as_resolved": "7%"}, "dielectric constant κ": {"bar": "missed, with an error in a change of 37% (45% among films), against a bar of 15% and 90% for predicting no change", "least_change_taken_as_resolved": "57%"}, "Tauc gap": {"bar": "missed, with an error in a change of 23%, against a bar of 9% and 39% for predicting no change", "least_change_taken_as_resolved": "26%"}, "mean bond length": {"bar": "missed, with an error in a change of 2.7% among films, against a bar of 2% and 22% for predicting no change", "least_change_taken_as_resolved": "4%"}, "mean coordination number": {"bar": "missed, with an error in a change of 13% (15% among films), against a bar of 10% and 69% for predicting no change", "least_change_taken_as_resolved": "17%"}}}, "atoms_in_the_cell": {"Hf": 27, "Nb": 6, "O": 69}, "density_g_per_cm3": 8.641, "youngs_modulus_gpa": 140.917, "mean_coordination": 6.424, "mean_bond_length_angstrom": 2.092, "formation_energy_ev_per_atom": -3.544, "static_dielectric_constant": 21.66, "refractive_index": 2.154, "tauc_gap_ev": 4.156, "bulk_modulus_gpa": 118.183, "shear_modulus_gpa": 54.146, "electronic_dielectric_constant": 4.476, "hse06_gap_between_levels_at_gamma_ev": 4.265, "failures": [], "structure_from_the_learned_potential": {"cubic_cell_side_angstrom": 10.805, "positions_angstrom": {"Hf": [[8.251, 5.356, 8.163], [2.018, 10.44, 6.346], [9.445, 2.653, 2.895], [3.928, 7.754, 5.401], [7.43, 8.323, 6.863], [7.594, 1.042, 10.777], [3.705, 2.221, 4.984], [5.303, 5.044, 6.896], [2.299, 3.629, 9.073], [4.83, 5.125, 3.529], [2.598, 0.313, 10.356], [5.484, 9.709, 0.482], [6.375, 7.865, 3.159], [5.813, 6.183, 0.285], [9.429, 5.92, 1.848], [3.163, 10.268, 2.792], [7.32, 2.919, 5.727], [4.041, 2.603, 1.221], [0.133, 7.624, 5.957], [8.355, 8.235, 10.518], [5.851, 3.336, 9.478], [8.418, 5.791, 4.904], [10.492, 10.354, 1.71], [5.431, 0.416, 7.544], [10.626, 10.521, 8.671], [1.43, 5.218, 4.138], [0.556, 2.54, 5.77]], "Nb": [[2.075, 5.726, 0.889], [9.47, 10.742, 5.347], [9.887, 2.894, 10.33], [4.109, 8.374, 8.626], [6.582, 0.421, 3.44], [0.707, 7.26, 9.161]], "O": [[8.083, 7.408, 8.593], [5.371, 7.921, 9.974], [7.395, 2.142, 3.579], [6.44, 5.362, 9.29], [1.809, 0.177, 8.472], [8.757, 4.563, 3.23], [2.32, 3.708, 5.164], [2.909, 5.321, 2.745], [3.478, 9.138, 6.978], [9.635, 4.289, 9.163], [0.277, 6.694, 0.125], [1.247, 3.239, 7.472], [4.443, 6.895, 7.48], [9.257, 1.963, 5.418], [6.294, 1.415, 9.007], [5.496, 1.151, 0.774], [6.889, 3.702, 7.648], [8.17, 6.266, 0.295], [6.636, 1.037, 6.079], [4.669, 0.79, 3.84], [7.277, 9.929, 10.143], [0.838, 2.462, 10.043], [2.701, 1.156, 1.618], [3.718, 6.489, 0.591], [10.488, 5.886, 4.893], [4.324, 10.288, 9.387], [8.834, 4.368, 6.338], [7.047, 6.234, 6.666], [4.367, 3.19, 3.139], [4.472, 7.281, 3.472], [7.424, 0.036, 1.826], [0.096, 0.672, 6.735], [0.619, 10.629, 10.69], [6.618, 4.666, 4.749], [6.149, 5.906, 2.27], [5.12, 3.174, 5.95], [1.947, 6.95, 5.26], [8.288, 7.045, 3.208], [3.484, 9.665, 0.839], [9.414, 1.479, 1.101], [5.195, 4.143, 0.435], [5.34, 9.639, 2.632], [4.207, 4.1, 8.359], [0.1, 9.54, 5.093], [6.646, 8.115, 1.121], [0.62, 5.948, 2.356], [9.962, 3.921, 1.174], [2.447, 3.94, 0.593], [1.851, 1.177, 4.946], [1.305, 9.704, 2.505], [8.827, 9.954, 7.01], [8.938, 7.663, 5.683], [7.652, 3.021, 10.522], [9.443, 8.755, 1.312], [3.562, 2.126, 9.953], [4.195, 5.652, 5.35], [2.422, 8.133, 9.408], [7.756, 10.114, 4.422], [9.276, 1.126, 9.399], [0.807, 8.859, 7.463], [9.944, 0.616, 3.425], [3.7, 0.934, 6.651], [2.994, 9.461, 4.655], [1.85, 5.555, 9.491], [10.611, 6.47, 7.723], [0.23, 3.369, 3.876], [6.055, 8.157, 5.224], [5.927, 9.33, 7.688], [10.13, 8.691, 9.499]]}}, "structure_relaxed_by_dft": {"cubic_cell_side_angstrom": 10.759, "positions_angstrom": {"Hf": [[8.189, 5.271, 8.167], [2.031, 10.42, 6.32], [9.399, 2.648, 2.858], [3.935, 7.737, 5.394], [7.431, 8.263, 6.844], [7.553, 1.053, 10.726], [3.652, 2.253, 4.98], [5.276, 5.031, 6.907], [2.264, 3.634, 9.038], [4.854, 5.109, 3.527], [2.571, 0.329, 10.304], [5.488, 9.712, 0.53], [6.397, 7.861, 3.166], [5.811, 6.143, 0.288], [9.399, 5.913, 1.816], [3.122, 10.23, 2.791], [7.255, 2.884, 5.701], [3.987, 2.623, 1.231], [0.157, 7.582, 5.928], [8.31, 8.194, 10.449], [5.752, 3.26, 9.437], [8.418, 5.736, 4.897], [10.452, 10.268, 1.695], [5.352, 0.343, 7.477], [10.569, 10.482, 8.607], [1.45, 5.208, 4.134], [0.502, 2.543, 5.754]], "Nb": [[2.068, 5.735, 0.906], [9.422, 10.659, 5.287], [9.864, 2.865, 10.265], [4.127, 8.363, 8.623], [6.497, 0.413, 3.527], [0.723, 7.249, 9.116]], "O": [[8.072, 7.329, 8.562], [5.393, 7.897, 9.951], [7.358, 2.119, 3.549], [6.335, 5.323, 9.207], [1.799, 0.188, 8.433], [8.734, 4.542, 3.209], [2.281, 3.717, 5.203], [2.915, 5.301, 2.727], [3.643, 9.241, 6.956], [9.657, 4.28, 9.118], [0.245, 6.656, 0.126], [1.172, 3.241, 7.467], [4.396, 6.889, 7.454], [9.178, 1.91, 5.403], [6.268, 1.381, 8.867], [5.456, 1.228, 0.679], [6.838, 3.661, 7.621], [8.098, 6.219, 0.271], [6.506, 0.935, 5.883], [4.589, 0.808, 3.825], [7.276, 9.901, 10.113], [0.864, 2.389, 10.017], [2.651, 1.162, 1.614], [3.714, 6.484, 0.588], [10.469, 5.809, 4.925], [4.318, 10.27, 9.362], [8.803, 4.286, 6.326], [7.044, 6.185, 6.632], [4.322, 3.193, 3.146], [4.486, 7.254, 3.476], [7.258, 0.052, 1.815], [0.102, 0.665, 6.682], [0.605, 10.556, 10.646], [6.612, 4.617, 4.719], [6.158, 5.898, 2.273], [5.109, 3.164, 5.931], [1.968, 6.932, 5.225], [8.284, 7.007, 3.206], [3.482, 9.649, 0.85], [9.339, 1.456, 1.077], [5.166, 4.135, 0.452], [5.287, 9.609, 2.679], [4.142, 4.082, 8.31], [0.111, 9.489, 5.049], [6.633, 8.11, 1.142], [0.616, 5.957, 2.373], [9.929, 3.9, 1.158], [2.412, 3.937, 0.581], [1.827, 1.184, 4.9], [1.291, 9.585, 2.49], [8.814, 9.901, 6.998], [8.925, 7.625, 5.639], [7.607, 3.029, 10.413], [9.409, 8.663, 1.304], [3.558, 2.151, 9.895], [4.195, 5.632, 5.34], [2.422, 8.159, 9.386], [7.754, 9.972, 4.352], [9.242, 1.137, 9.329], [0.863, 8.824, 7.407], [9.924, 0.612, 3.397], [3.634, 1.014, 6.647], [2.973, 9.424, 4.661], [1.85, 5.57, 9.439], [10.6, 6.451, 7.678], [0.233, 3.34, 3.845], [6.039, 8.134, 5.24], [5.991, 9.263, 7.75], [10.082, 8.657, 9.438]]}}, "run_times": ["melt and quench on the learned potential PET-MAD-S 1.6 (with VASP's single points, to correct its pressure), 6 runs (98 to 102 atoms): 9,328 to 10,134 s each on 4 vCPUs (AMD EPYC).", "r²SCAN+rVV10 relaxation in VASP, 6 runs (98 to 102 atoms): 496 to 1,177 s each on 16 vCPUs (AMD EPYC).", "r²SCAN response to a field in VASP, 4 runs (98 to 102 atoms): 1,554 to 3,325 s each on 16 vCPUs (AMD EPYC).", "r²SCAN+rVV10 force constants in VASP, 4 runs (98 to 102 atoms): 588 to 1,152 s each on 16 vCPUs (AMD EPYC).", "r²SCAN+rVV10 elastic constants in VASP, 6 runs (98 to 102 atoms): 1,010 to 1,857 s each on 16 vCPUs (AMD EPYC, Intel Xeon).", "HSE06 levels in VASP, 4 runs (98 to 102 atoms): 216 to 366 s each on 16 vCPUs (AMD EPYC, Intel Xeon).", "r²SCAN optical spectrum in VASP, 4 runs (98 to 102 atoms): 672 to 1,211 s each on 16 vCPUs (AMD EPYC, Intel Xeon)."]}